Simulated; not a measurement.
{"step": "MoI4* + SiI3* → MoI3* + SiI4*", "face": "tetragonal MoSi₂(110)", "about": "Part of a network of reactions for the thermal atomic layer deposition of MoSi2 on itself. The slab was cut from the crystal at rev-vdW-DF2's lattice (a = 3.215, c = 7.867 Å), and is 6.8 Å thick, with its lowest 50% of atoms held and Mo and Si outermost. In rev-vdW-DF2 its surface energy is 8% above that of the lowest face that was tried, (112), at chemical potentials midway between those of the film's equilibria with its two neighbouring solids. In rev-vdW-DF2's tests of this slab with Cl, CO and an adatom, a finer k-mesh than the energies' moved an energy of adsorption by up to 0.005 eV (0.2%), a wider cell (where the site was the same) by 0.007 eV (0.3%), and more held layers by 0.04 eV (2.1%), where the percentages are of those energies' mean size. The film is taken to be this form of the crystal, though it may grow in another, or be amorphous.", "method": "Plane-wave PAW DFT in our DFT code. rev-vdW-DF2 made the structures and vibrations, from starts that learned potentials proposed, and r²SCAN+rVV10, optB88-vdW and RPBE are single points on those structures. optB88-vdW is close kin to rev-vdW-DF2, so their agreement shows little, and RPBE has no dispersion, so it binds large fragments too weakly. A star marks what is adsorbed. Each fragment is alone in its cell on a clean face, where a film that grows is crowded and rough. Energies are electronic, with no zero-point energy unless they say so. The slab is Mo28Si56, with its lowest 42 atoms held, in a cell of 1.25 nm² by 25 Å, with a dipole correction. Its k-mesh is 2×2 shifted for structures and 3×3 for energies, which are extrapolated from a Gaussian smearing of 0.2 eV. Each energy had a search for lower electronic states. rev-vdW-DF2's also tested for a magnet, and the other methods have spin only where it found one. Wavenumbers are with the slab held still, so by the reduced mass the stretch of a bond to one of its atoms is too low, by up to about half where that atom is much the lighter. Reactants and products are each at their lowest found, and apart, from runs that aren't among those timed here. For a metal complex that any cycle doses, a whole silane, H2, O2, O3 and N2O, that is only among the forms in which it lands from the gas. Atoms count as bonded within 1.22 times the sum of their covalent radii plus 0.1 Å, and hollows of different stacking aren't told apart.", "search": "The learned potential PET-MAD began 36 scans and 80 guesses with the bonds half made, and refined the lowest, which it also tried at 24 other places. DFT tried 1 of the lowest paths, and a lower one may exist. Moves between sites and conformers are taken to be faster than the step. One calculator jumped between all these structures, which is the likely cause of any warning on its trajectory's energy.", "known_errors": ["Against 15 barriers of small molecules on Ru, Rh, Ir and NiAl, derived from measurements (three are those of functionals that match molecular beams, one of them RPBE), the mean absolute error was 0.41 eV (46% of the mean size) in rev-vdW-DF2, 0.50 (55%) in r²SCAN+rVV10, 0.35 (39%) in optB88-vdW and 0.16 (18%) in RPBE. On average rev-vdW-DF2 put the 7 from the gas 0.56 eV (77%) too low, the 5 splittings on the surface 0.29 eV (31%) too low and the 3 recombinations 0.28 eV (22%) too high. In rev-vdW-DF2, 29 differences between them of over 0.2 eV (0.87 on average) were 58% off, and 86% had the right sign. So rev-vdW-DF2 missed our pass mark (0.2 eV and 25%, with differences under 50% off and 85% right in sign). RPBE met it. Trends between faces are barely tested. No measured case had a halogen, a precursor or a large ligand, or was on Mo or a silicide.", "In all 26 whole reactions that were checked against tabulated enthalpies (of metal halides, carbonyls and RuO₄), all four methods put the way from the gaseous precursor to the film too far uphill, by a mean 1.6 to 1.9 eV a molecule (47% to 57% of the mean size). Their spread doesn't show this error, and how it's shared among the steps is unknown.", "A random 162 steps were searched again on PET-MAD alone, about three times as hard and from another seed. In rev-vdW-DF2 its top was over 0.1 eV lower (about 14% of a typical barrier) in 24, and that much higher in 11. Only 10 of the lower ones were converged saddles that lead to the products, and those were at most 0.5 eV lower.", "As a test of the program alone, VASP made r²SCAN+rVV10 single points on the same structures for 1099 steps of smaller fragments without spin. Its barriers differed from our DFT code's by a mean 0.004 eV (0.6% of their mean size), and by at most 0.03."], "outcome": "In DFT a rough band between a minimum of the reactants and one of the products showed no saddle above both, so the top is the highest minimum on it.", "top_above_the_reactants_eV": {"rev-vdW-DF2": 1.03, "r²SCAN+rVV10": 1.01, "optB88-vdW": 0.88, "RPBE": 1.23, "range": "0.35 eV, 34% of their mean size (0.15 eV without RPBE)"}, "reaction_energy_eV": {"rev-vdW-DF2": 1.16, "r²SCAN+rVV10": 1.4, "optB88-vdW": 1.06, "RPBE": 1.0, "range": "0.40 eV, 35% of their mean size (0.34 eV without RPBE)", "signs": "agree"}, "rates": {"about": "By transition-state theory, at kT/h over the highest in free energy of the top and the two sides, with no tunnelling, diffusion or count of equivalent paths. Where two fragments meet, a constant is per site, and is to be multiplied by both coverages. The adsorbate's atoms vibrate harmonically on a rigid slab, with imaginary modes and those under 50 cm⁻¹ raised to that, which understates the entropy of what is loosely bound.", "°C": [200, 300, 400], "forward": {"rev-vdW-DF2_zero_point_change_to_the_top_eV": 0.0, "rev-vdW-DF2_prefactor_over_the_top_at_300_°C_per_s": "2.9e+13", "log10_rate_constant_per_s": {"rev-vdW-DF2": [0.9, 3.2, 4.7], "r²SCAN+rVV10": [-1.6, 1.1, 3.0], "optB88-vdW": [2.0, 4.1, 5.5], "RPBE": [0.3, 2.7, 4.3], "range": [3.6, 3.0, 2.5], "range_without_RPBE": [3.6, 3.0, 2.5]}}, "backward": {"rev-vdW-DF2_zero_point_change_to_the_top_eV": -0.01, "rev-vdW-DF2_prefactor_over_the_top_at_300_°C_per_s": "1.5e+13", "log10_rate_constant_per_s": {"rev-vdW-DF2": [13.0, 13.1, 13.1], "r²SCAN+rVV10": [13.0, 13.1, 13.1], "optB88-vdW": [13.0, 13.1, 13.1], "RPBE": [10.6, 11.1, 11.5], "range": [2.4, 2.0, 1.6], "range_without_RPBE": [0.0, 0.0, 0.0]}}}, "in_rev-vdW-DF2": {"apart": {"MoI4*": "Mo to 2 Mo and 2 Si; I to 1 Mo and 1 Si (×2); I to 1 Mo (×2)", "SiI3*": "I to 1 Mo (×2); Si to 1 Mo and 1 Si", "MoI3*": "Mo to 3 Mo and 4 Si; I to 1 Mo (×3)", "SiI4*": "I to 1 Mo (×3); Si to 1 Si"}, "along_the_path": {"before": {"eV_against_the_top_on_the_structures_mesh": -0.28, "parting_Mo1–I5_Å": 2.87, "forming_I5–Si7_Å": 3.45, "bonded": "Mo to 2 Mo and 2 Si; I to 1 Mo (×4); I to 1 Mo and 1 Si (×2); Si to 1 Si"}, "top": {"eV_against_the_top_on_the_structures_mesh": 0.0, "parting_Mo1–I5_Å": 4.19, "forming_I5–Si7_Å": 2.74, "bonded": "Mo to 2 Mo and 2 Si; I to 1 Mo (×6); Si to 1 Si"}, "after": {"eV_against_the_top_on_the_structures_mesh": 0.0, "parting_Mo1–I5_Å": 4.19, "forming_I5–Si7_Å": 2.74, "bonded": "Mo to 2 Mo and 2 Si; I to 1 Mo (×6); Si to 1 Si"}}, "at_the_top": {"bonds_to_the_slab_Å": {"Mo1–Si(s)": [2.4, 2.52], "Mo1–Mo(s)": [3.13, 3.15], "I2–Mo(s)": [2.85], "I3–Mo(s)": [2.9], "I4–Mo(s)": [2.85], "I5–Mo(s)": [2.83], "Si7–Si(s)": [2.62], "I8–Mo(s)": [2.83], "I9–Mo(s)": [2.81]}, "own_bonds_Å": {"Mo1–I2": 2.7, "Mo1–I3": 2.92, "Mo1–I4": 2.7, "I5–Si7": 2.74, "I6–Si7": 2.56, "Si7–I8": 2.76, "Si7–I9": 2.74}, "bader_charge_e": -1.12, "bader_charges_e": {"Mo1": 0.53, "I2": -0.35, "I3": -0.35, "I4": -0.35, "I5": -0.33, "I6": -0.41, "Si7": 0.78, "I8": -0.33, "I9": -0.32}, "work_function_eV": {"clean": 4.45, "with_it": 4.96}, "d_band_centre_of_the_bonded_atoms_when_clean_eV": -0.11, "moment_of_the_cell_μB": 1.82, "largest_move_of_a_slab_atom_Å": 0.27, "wavenumbers_cm-1": "21 28 32 33 34 35 40 42 54 62 66 69 80 89 93 94 94 112 114 118 121 137 204 213 221 225 311", "structure_Å": "Mo1 0.00 0.00 2.08; I2 -0.09 -2.59 2.83; I3 -2.80 0.56 2.70; I4 0.91 2.44 2.81; I5 4.07 -0.72 2.77; I6 4.99 -3.32 5.45; Si7 4.98 -3.30 2.89; I8 7.70 -3.82 2.77; I9 3.24 -5.41 2.74; Si(s) 1.54 -0.29 0.11; Si(s) -1.09 0.20 -0.04; Mo(s) -0.19 -2.32 -0.01; Mo(s) 0.67 2.24 -0.02; Mo(s) -3.62 0.69 -0.08; Mo(s) 4.10 -0.77 -0.06; Si(s) 4.95 -3.26 0.27; Mo(s) 7.57 -3.78 -0.06; Mo(s) 3.22 -5.30 -0.06"}}, "notes": ["In rev-vdW-DF2, r²SCAN+rVV10, optB88-vdW the top lies below the reactants or the products, so the barrier is only the rise to the higher of those."], "run_times": ["a search for a fragment's poses with the learned potential PET-MAD (89 atoms): 1,150 s on 16 vCPUs (Intel Xeon).", "a search for a step's saddles with the learned potential PET-MAD (93 atoms): 3,664 s on 16 vCPUs (Intel Xeon).", "rev-vdW-DF2 search for a saddle and its ends in our DFT code, with the learned potential PET-MAD choosing the steps (93 atoms): 1,774 s on 16 vCPUs (AMD EPYC).", "rev-vdW-DF2 relaxation of a slab in our DFT code (84 atoms): 23 s on 16 vCPUs (AMD EPYC).", "rev-vdW-DF2 single point on a slab in our DFT code, with a search for lower electronic states, 3 runs (84 to 93 atoms): 23 to 399 s each on 16 vCPUs (AMD EPYC, Intel Xeon).", "r²SCAN+rVV10 single point on a slab in our DFT code, with a search for lower electronic states, 2 runs (84 to 93 atoms): 89 to 524 s each on 16 vCPUs (AMD EPYC).", "optB88-vdW single point on a slab in our DFT code, with a search for lower electronic states, 2 runs (84 to 93 atoms): 34 to 349 s each on 16 vCPUs (AMD EPYC).", "RPBE single point on a slab in our DFT code, with a search for lower electronic states, 2 runs (84 to 93 atoms): 37 to 219 s each on 16 vCPUs (AMD EPYC, Intel Xeon).", "rev-vdW-DF2 force constants of an adsorbate by finite differences in our DFT code, 2 runs (93 atoms): 1,082 to 1,465 s each on 16 vCPUs (Intel Xeon)."]}